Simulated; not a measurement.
{"formula": "TaRuRhZn", "space_group": "F-43m", "property": "relaxed structure and formation energy", "method": {"name": "r²SCAN", "program": "dft", "known_error": "On alloys and other crystals with few anions or none in our tests, it missed measured formation enthalpies by 0.05 eV per atom and volumes by 1.5% on average. Its competing phases and elements may have used one too. Put on one zero, their energies agreed within 0.13 meV per atom in nine of ten, but about one magnetic run in fifty ended in another state."}, "notes": ["A learned potential took the relaxation's first steps, and DFT finished it. No distortion of lower symmetry was looked for, except any that an order of spins or orbitals brings, so the crystal may be unstable against one.", "The values with spin–orbit coupling rest on a further run, with no atom moved. All the others leave it out.", "The hull is built from a list of measured and predicted phases of these elements, in the same method. Most of those were relaxed by a learned potential and then loosely by DFT, which in a few left the potential's cell as it was.", "In our tests the cohesive energies of 22 transition metals missed by 0.4 eV per atom on average, and a compound carries its elements' errors in proportion.", "The states at the Fermi level are averaged over about 0.1 eV.", "The formation energy is relative to bcc Ta, hcp Ru, fcc Rh and hcp Zn.", "Our list of phases has no other structure of this formula, so none was compared."], "values": {"formation_energy_eV_per_atom": -0.585, "energy_above_hull_meV_per_atom": 0, "cohesive_energy_eV_per_atom": 5.88, "band_gap_eV": 0.0, "states_at_fermi_level_per_eV_per_atom": 0.08, "unenhanced_sommerfeld_coefficient_mJ_per_K2_per_mol_of_atoms": 0.2, "density_g_per_cm3": 12.93, "volume_Å3_per_atom": 14.46, "magnetic_order": "none", "formation_energy_with_spin_orbit_eV_per_atom": -0.588, "band_gap_with_spin_orbit_eV": 0.0, "states_at_fermi_level_with_spin_orbit_per_eV_per_atom": 0.08, "dimensions_of_bonding": 3, "is_polar": false, "nearest_neighbours_Å": {"Ru–Zn": 2.66, "Ta–Rh": 2.66, "Ta–Ru": 2.66}, "neighbours": {"Ta": "4 Rh at 2.66 Å, 4 Ru at 2.66 Å and 6 Zn at 3.07 Å", "Ru": "4 Ta at 2.66 Å, 4 Zn at 2.66 Å and 6 Rh at 3.07 Å", "Rh": "4 Ta at 2.66 Å, 4 Zn at 2.66 Å and 6 Ru at 3.07 Å", "Zn": "4 Ru at 2.66 Å, 4 Rh at 2.66 Å and 6 Ta at 3.07 Å"}, "lowest_mixture_of_other_formulas": [{"formula": "TaRh4Zn3", "space_group": "P4/mmm", "share_of_atoms": 0.5, "formation_energy_eV_per_atom": -0.637, "structure_is_from": "Alexandria"}, {"formula": "Ta3Ru4Zn", "space_group": "P4/mmm", "share_of_atoms": 0.5, "formation_energy_eV_per_atom": -0.464, "structure_is_by_analogy": true}], "energy_above_that_mixture_meV_per_atom": -34}, "structure": {"cell": {"a": 6.139}, "sites": [["Ta", "4a", 0, 0, 0], ["Ru", "4c", 0.25, 0.25, 0.25], ["Rh", "4d", 0.75, 0.75, 0.75], ["Zn", "4b", 0.5, 0.5, 0.5]], "relaxed_in": "r²SCAN", "before_relaxation": {"source": "a calculated one from the Alexandria database", "space_group": "F-43m", "cell": {"a": 6.194}, "sites": [["Ta", "4a", 0, 0, 0], ["Ru", "4c", 0.25, 0.25, 0.25], ["Rh", "4d", 0.75, 0.75, 0.75], ["Zn", "4b", 0.5, 0.5, 0.5]]}}, "notes_on_the_results": {"notes": ["The relaxed crystal is itself among the listed phases, one from Alexandria.", "No lower state came from starting with parallel spins.", "It has no gap, as the valence and conduction bands overlap, by at least 0.55 eV.", "With spin–orbit coupling it has no gap, as the valence and conduction bands overlap by at least 0.52 eV. Without it there is none, as they overlap by at least 0.55 eV. The two overlaps come from different k-points, so a change in them needn't all be the coupling's."]}, "run_times": {"relaxation_and_ground_state": ["The learned potential PET-MAD, first guess at the structure, which DFT may not use (4 atoms): 18 s on 4 vCPUs (Intel Xeon).", "r²SCAN single point, 4 runs (4 atoms): from 5 s (8×8×8 k-mesh, light settings) to 18 s (8×8×8 k-mesh, spin-polarised, light settings) on 4 vCPUs (AMD EPYC), summing to 37 s.", "r²SCAN relaxation, 2 runs (4 atoms): 8 s (9×9×9 k-mesh, 5 steps) and 16 s (15×15×15 k-mesh, 4 steps) on 4 vCPUs (AMD EPYC).", "r²SCAN single point with band energies, 3 runs (4 atoms, 9×9×9 k-mesh): from 4 s (bands at 8 k-points) to 17 s (bands at 414 k-points) on 4 vCPUs (AMD EPYC), summing to 32 s.", "r²SCAN single point with density of states (4 atoms, 13×13×13 k-mesh): 10 s on 4 vCPUs (AMD EPYC).", "r²SCAN+SOC single point with density of states (4 atoms, 13×13×13 k-mesh): 11 s on 16 vCPUs (AMD EPYC).", "r²SCAN+SOC single point with band energies (4 atoms, 13×13×13 k-mesh, bands at 9 k-points): 26 s on 4 vCPUs (AMD EPYC).", "Together these used 13 vCPU-minutes."]}}